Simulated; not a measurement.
{"formula": "HfZrO4", "space_group": "P2_1", "property": "a dopant's or impurity's charge states, levels and formation energy", "of": {"defect": "interstitial Pt"}, "series": ["Guests between the atoms in HfZrO4 (P2_1)", "Pt between the atoms in different crystals"], "results": {"r²SCAN": {"method": {"name": "r²SCAN supercell at one k-point, searched from several starting structures in PBEsol, corrected for its size, and set against HSE06's band edges, with the energies of the states that are stable or nearly so from a larger supercell of 192 atoms", "program": "VASP 6.6.1 for the supercells and the alignment of the band edges, and our DFT code for the host's permittivities, gap in HSE06 and competing phases, with our own scripts for the search, the relaxations and the size correction", "known_error": "As it's run here, against 10 measured levels of interstitials (all in Si or Ge), this method was 0.08 eV off on average, or 7% of the gap (18% at worst), where guessing mid-gap is 27% off. Any that it didn't find in the gap (2) count as at its edge. That passed our mark. As it's run here, against 33 measured levels of 4d and 5d metals on a site (21 in Si or Ge), this method was 0.18 eV off on average, or 14% of the gap (35% at worst), and mostly too high, where guessing mid-gap is 26% off. Any that it didn't find in the gap (5) count as at its edge. That passed our mark. The tests of the method as it's run here weren't blind: the calculation, and our rules for which values count, were refined after results on those cases had been seen, though nothing was fitted to them. Formation energies were checked only for 8 interstitial 3d metals in Si, and were 0.43 eV (16%) from measured ones on average, and mostly too low.", "formation_energies": "They are VASP's, all lowered by 0.04 eV, which is our DFT code's difference from it on single points at a charge of +2, each with its own elements. That is because VASP's PAW files here are lighter. At a charge of 0 the shifted energy still lies about 0.10 eV below our DFT code's."}, "values": {"host_band_gap_in_HSE06_eV": 5.71, "stable_charges": [4, 2, 0, -2, -3, -4], "further_charges_may_be_stable": true, "transition_levels": [{"charges": "+4/+2", "above_valence_band_eV": 1.61, "below_conduction_band_eV": 4.1}, {"charges": "+2/0", "above_valence_band_eV": 2.9, "below_conduction_band_eV": 2.8}, {"charges": "0/-2", "above_valence_band_eV": 3.67, "below_conduction_band_eV": 2.04}, {"charges": "-2/-3", "above_valence_band_eV": 4.99, "below_conduction_band_eV": 0.71}, {"charges": "-3/-4", "above_valence_band_eV": 5.01, "below_conduction_band_eV": 0.69}], "formation_energy_with_fermi_level_at_valence_band_top_eV": {"+4": -2.66, "+3": -0.83, "+2": 0.56, "+1": 3.73, "0": 6.37, "-1": 10.67, "-2": 13.7, "-3": 18.69, "-4": 23.7}, "formation_energy_with_fermi_level_in_mid_gap_eV": 6.27, "growth_for_these_energies": {"favours_the_defect": "most", "chemical_potentials_from_elements_at_0_K_eV": {"Pt": 0.0}, "in_equilibrium_with": ["elemental Pt"]}, "unpaired_electrons": {"+4": 0, "+2": 0, "0": 0, "-2": 0, "-3": 1, "-4": 0}, "capture_of_a_carrier": {"charge_before": 1, "captures": "electron", "zero_phonon_line_eV": 3.07, "relaxation_energy_eV": 1.61, "mean_phonon_energy_meV": 48, "huang_rhys_factor": null, "classical_barrier_to_nonradiative_capture_eV": 0.33, "emission_peak_if_radiative_eV": 1.46, "emission_width_at_300_K_eV": 0.77}}, "bader_charges": {"method": "Bader's partition of r²SCAN's density in our DFT code, on VASP's structures and spins, in units of e. They are usually much smaller than formal charges.", "by_the_cell's_charge": {"+4": {"guest": 1.45, "nearest_neighbours": [{"element": "O", "count": 6, "mean_charge": -1.18, "in_the_perfect_crystal": -1.36}]}, "+2": {"guest": 0.74, "nearest_neighbours": [{"element": "O", "count": 4, "mean_charge": -1.22, "in_the_perfect_crystal": -1.36}]}, "0": {"guest": 0.0, "nearest_neighbours": [{"element": "Hf", "count": 1, "mean_charge": 2.55, "in_the_perfect_crystal": 2.74}, {"element": "O", "count": 4, "mean_charge": -1.26, "in_the_perfect_crystal": -1.35}]}, "−2": {"guest": -0.92, "nearest_neighbours": [{"element": "Hf", "count": 3, "mean_charge": 2.59, "in_the_perfect_crystal": 2.74}, {"element": "Zr", "count": 1, "mean_charge": 2.47, "in_the_perfect_crystal": 2.69}, {"element": "O", "count": 6, "mean_charge": -1.35, "in_the_perfect_crystal": -1.36}]}, "−3": {"guest": -1.16, "nearest_neighbours": [{"element": "Hf", "count": 3, "mean_charge": 2.54, "in_the_perfect_crystal": 2.74}, {"element": "Zr", "count": 1, "mean_charge": 2.4, "in_the_perfect_crystal": 2.69}, {"element": "O", "count": 6, "mean_charge": -1.35, "in_the_perfect_crystal": -1.36}]}, "−4": {"guest": -1.4, "nearest_neighbours": [{"element": "Hf", "count": 2, "mean_charge": 2.45, "in_the_perfect_crystal": 2.74}, {"element": "Zr", "count": 1, "mean_charge": 2.34, "in_the_perfect_crystal": 2.69}, {"element": "O", "count": 3, "mean_charge": -1.35, "in_the_perfect_crystal": -1.36}]}}}, "second_code": {"method": "Our DFT code repeated the stable states in r²SCAN as single points on VASP's structures and spins, with its own PAW files and its own energies of the elements. It then searched each for a lower electronic state, with the spin free and the atoms held. The structures, the band edges, any change in a larger supercell and any hydrogen-like estimate are taken from the first calculation, so those aren't checked.", "levels_above_valence_band": {"(+4/+2)": {"VASP_eV": 1.61, "dft_eV": 1.63, "difference_as_percent_of_the_gap": 0.4}, "(+2/0)": {"VASP_eV": 2.9, "dft_eV": 2.95, "difference_as_percent_of_the_gap": 0.9}, "(0/−2)": {"VASP_eV": 3.67, "dft_eV": 3.66, "difference_as_percent_of_the_gap": -0.1}, "(−2/−3)": {"VASP_eV": 4.99, "dft_eV": 4.98, "difference_as_percent_of_the_gap": -0.2}, "(−3/−4)": {"VASP_eV": 5.01, "dft_eV": 5.0, "difference_as_percent_of_the_gap": -0.2}}, "formation_energy_from_the_elements_in_mid_gap": {"VASP_eV": 6.31, "dft_eV": 6.27, "difference_as_percent": -0.7}, "search_by_charge": {"+4": "It found no state more than 0.05 eV lower.", "+2": "It found no state more than 0.05 eV lower.", "0": "It found no state more than 0.05 eV lower.", "−2": "It found no state more than 0.05 eV lower.", "−3": "It found no state more than 0.05 eV lower.", "−4": "It found no state more than 0.05 eV lower."}}, "g0w0": {"method": "Our DFT code ran G₀W₀ from r²SCAN, without spin–orbit coupling, on the host's own cell, with a k-mesh of 3×3×3, and on the defect's closed shells, with the supercell's 96 sites and one k-point. A closed shell's quasiparticle gives the level with the atoms held, and our own code corrects that for the cell's size, taking its charge as a point. VASP's energy of the relaxation that follows is added where an electron leaves, and subtracted where one arrives. A level that takes several electrons at once is the mean of its steps. These levels weren't converged in the cell's size or checked against measurements, and a d or f level can depend strongly on the functional from which G₀W₀ starts.", "host's_gap_eV": 6.01, "levels": {"(+4/+2)": {"r²SCAN's_level_as_percent_of_HSE06's_gap": 28, "G₀W₀'s_level_above_its_valence_band_eV": 1.55, "as_percent_of_its_gap": 26, "steps": [{"from_charge": 4, "to_charge": 3, "G₀W₀'s_level_with_the_atoms_held_eV": 3.86, "r²SCAN's_relaxation_energy_eV": 1.6, "change_in_a_larger_supercell_eV": -0.45}, {"from_charge": 2, "to_charge": 3, "G₀W₀'s_level_with_the_atoms_held_eV": 0.41, "r²SCAN's_relaxation_energy_eV": 1.0, "change_in_a_larger_supercell_eV": -0.12}]}, "(+2/0)": {"r²SCAN's_level_as_percent_of_HSE06's_gap": 51, "G₀W₀'s_level_above_its_valence_band_eV": 2.92, "as_percent_of_its_gap": 49, "steps": [{"from_charge": 2, "to_charge": 1, "G₀W₀'s_level_with_the_atoms_held_eV": 4.55, "r²SCAN's_relaxation_energy_eV": 1.27, "change_in_a_larger_supercell_eV": -0.05}, {"from_charge": 0, "to_charge": 1, "G₀W₀'s_level_with_the_atoms_held_eV": 1.31, "r²SCAN's_relaxation_energy_eV": 1.29}]}, "(0/−2)": {"r²SCAN's_level_as_percent_of_HSE06's_gap": 64, "G₀W₀'s_level_above_its_valence_band_eV": 3.83, "as_percent_of_its_gap": 64, "steps": [{"from_charge": 0, "to_charge": -1, "G₀W₀'s_level_with_the_atoms_held_eV": 5.82, "r²SCAN's_relaxation_energy_eV": 1.12, "change_in_a_larger_supercell_eV": -0.07}, {"from_charge": -2, "to_charge": -1, "G₀W₀'s_level_with_the_atoms_held_eV": 1.78, "r²SCAN's_relaxation_energy_eV": 1.25, "change_in_a_larger_supercell_eV": 0.01, "doubt": "The guest has a host atom's site at a charge of −2 but not at −1, so this relaxation energy includes that rearrangement."}]}, "(−2/−3)": {"r²SCAN's_level_as_percent_of_HSE06's_gap": 87, "G₀W₀'s_level_above_its_valence_band_eV": 5.22, "as_percent_of_its_gap": 87, "steps": [{"from_charge": -2, "to_charge": -3, "G₀W₀'s_level_with_the_atoms_held_eV": 5.83, "r²SCAN's_relaxation_energy_eV": 0.59, "change_in_a_larger_supercell_eV": -0.01}]}, "(−3/−4)": {"r²SCAN's_level_as_percent_of_HSE06's_gap": 88, "G₀W₀'s_level_above_its_valence_band_eV": 5.19, "as_percent_of_its_gap": 86, "steps": [{"from_charge": -4, "to_charge": -3, "G₀W₀'s_level_with_the_atoms_held_eV": 4.64, "r²SCAN's_relaxation_energy_eV": 0.65, "change_in_a_larger_supercell_eV": -0.1}]}}}}, "HSE06": {"method": {"name": "HSE06 supercell at one k-point, with the atoms relaxed from where r²SCAN left them after a search in PBEsol, and corrected for its size, with r²SCAN's changes of energy in a larger supercell of 192 atoms", "program": "Our DFT code, after the semilocal runs in VASP 6.6.1, with our own scripts for the search, the relaxations and the size correction", "known_error": "As it's run here, against 9 measured levels of interstitials (all in Si or Ge), this method was 0.13 eV off on average, or 12% of the gap (28% at worst), where guessing mid-gap is 26% off. Any that it didn't find in the gap (2) count as at its edge. That missed our pass mark, since it lacked over a fifth of the levels. It gave no value for 1 more. As it's run here, against 33 measured levels of 4d and 5d metals on a site (21 in Si or Ge), this method was 0.12 eV off on average, or 10% of the gap (32% at worst), and mostly too high, where guessing mid-gap is 26% off. Any that it didn't find in the gap (6) count as at its edge. That passed our mark. The tests of the method as it's run here weren't blind: the calculation, and our rules for which values count, were refined after results on those cases had been seen, though nothing was fitted to them."}, "values": {"host_band_gap_eV": 5.74, "stable_charges": [4, 2, 0, -2, -4], "further_charges_may_be_stable": true, "transition_levels": [{"charges": "+4/+2", "above_valence_band_eV": 1.7, "below_conduction_band_eV": 4.04}, {"charges": "+2/0", "above_valence_band_eV": 3.11, "below_conduction_band_eV": 2.63}, {"charges": "0/-2", "above_valence_band_eV": 3.83, "below_conduction_band_eV": 1.9}, {"charges": "-2/-4", "above_valence_band_eV": 5.05, "below_conduction_band_eV": 0.68}]}}, "DD-RSH-CAM": {"method": {"name": "DD-RSH-CAM supercell at one k-point, with the atoms relaxed from where r²SCAN left them after a search in PBEsol, and corrected for its size, with r²SCAN's changes of energy in a larger supercell of 192 atoms", "program": "Our DFT code, after the semilocal runs in VASP 6.6.1, with our own scripts for the search, the relaxations and the size correction", "known_error": "As it's run here, against 9 measured levels of interstitials (all in Si or Ge), this method was 0.23 eV off on average, or 20% of the gap (54% at worst), and mostly too high, where guessing mid-gap is 26% off. Any that it didn't find in the gap (2) count as at its edge. That missed our pass mark, since it lacked over a fifth of the levels. It gave no value for 1 more. As it's run here, against 31 measured levels of 4d and 5d metals on a site (21 in Si or Ge), this method was 0.17 eV off on average, or 13% of the gap (32% at worst), and mostly too high, where guessing mid-gap is 25% off. Any that it didn't find in the gap (6) count as at its edge. That passed our mark. It gave no value for 2 more. The tests of the method as it's run here weren't blind: the calculation, and our rules for which values count, were refined after results on those cases had been seen, though nothing was fitted to them."}, "values": {"host_band_gap_eV": 6.72, "stable_charges": [4, 2, 0, -2, -4], "further_charges_may_be_stable": true, "transition_levels": [{"charges": "+4/+2", "above_valence_band_eV": 2.34, "below_conduction_band_eV": 4.38}, {"charges": "+2/0", "above_valence_band_eV": 3.81, "below_conduction_band_eV": 2.91}, {"charges": "0/-2", "above_valence_band_eV": 4.51, "below_conduction_band_eV": 2.21}, {"charges": "-2/-4", "above_valence_band_eV": 5.73, "below_conduction_band_eV": 0.99}]}}}, "agreement": "The functionals r²SCAN, HSE06 and DD-RSH-CAM agree that this defect can turn positive (a donor level) or negative (an acceptor level), but not on its charges: in r²SCAN it is stable at a charge of +4, +2, 0, −2, −3 and −4; in HSE06 and DD-RSH-CAM at +4, +2, 0, −2 and −4. A level counts here however deep it is, and needn't dope the crystal. Further charges may be stable in each. Of the levels that can be compared, (+4/+2) differs most: r²SCAN, HSE06 and DD-RSH-CAM put it 28%, 30% and 35% of the way up their gaps, and differ by 7% of the gap. These results aren't independent: the hybrids start from r²SCAN's structures and spins, or from each other's, and try no other charge, and r²SCAN takes HSE06's band edges.", "formation_energy_from_the_elements_in_mid_gap": {"about": "The guest comes from its element at 0 K, and any atom that it replaces returns to its own, so no compound limits their chemical potentials. The Fermi level is in the middle of HSE06's gap, and each method has its own lowest charge there. The elements have r²SCAN's structures and magnetic orders in each method, but for weak moments and moves worth under 0.05 eV, and any change that r²SCAN found in a larger supercell is added in each. Unless it's noted otherwise, the r²SCAN and rev-vdW-DF2 values are VASP's, shifted by our DFT code's difference from it on single points in r²SCAN. The HSE06 value comes from the same code and supercells as its levels, with no dispersion forces. The rev-vdW-DF2 value comes from single points in VASP on r²SCAN's structures and spins, at each charge within 0.5 eV of the lowest in r²SCAN. HSE06's and rev-vdW-DF2's formation energies haven't been checked against measurements. The charge in mid-gap is +2 in r²SCAN, +2 in HSE06, 0 in rev-vdW-DF2. HSE06's value rests on elemental Pt, and a hybrid is poorly suited to a metal with partly filled d bands.", "r²SCAN": {"program": "VASP, shifted towards our DFT code", "charge": 2, "energy_eV": 6.27}, "HSE06": {"program": "our DFT code", "charge": 2, "energy_eV": 5.98, "by_charge_with_fermi_level_at_valence_band_top_eV": {"+4": -3.15, "+2": 0.24, "0": 6.46, "−2": 14.12, "−4": 24.23}}, "rev-vdW-DF2": {"program": "VASP, shifted towards our DFT code", "charge": 0, "energy_eV": 6.25}, "agreement": {"on_the_sign": "they agree", "spread_eV": 0.29, "spread_as_percent_of_the_mean_size": 5}}, "explaining_quantities": {"about": "These are for the first supercell, and the charges that came out stable, except those whose energy is only an estimate. Each functional relaxes from the last one's structure, and stops once it's predicted to gain under 8 meV more (16 in r²SCAN, after its first step), so distances may be a few hundredths of an Å off its own minimum, or still the last one's. One k-point can split bonds that should be equal, by as much as 6% for a soft centre in a narrow gap, and so a splitting of that size doesn't show a real distortion. A guest's move off its site may be false too. Orbitals are Kohn–Sham ones at the supercell's one k-point, which misses the band edges, and count from that functional's own valence-band top with no correction for the cell's charge, so they aren't transition levels. The nearest atoms needn't all be bonded.", "host_band_edges_on_r²SCAN's_structure_with_the_mean_potentials_aligned": {"r²SCAN": {"valence_band_top_eV": 0.0, "conduction_band_bottom_eV": 4.57}, "HSE06": {"valence_band_top_eV": -0.73, "conduction_band_bottom_eV": 4.98}}, "host_static_permittivity_in_r²SCAN_principal_values": [20.5, 24.6, 25.8], "r²SCAN": {"moments_and_shares": "within VASP's atomic spheres", "by_charge": {"+4": {"nearest_atoms_Å": {"O": [1.98, 1.98, 2.01, 2.01, 2.01, 2.02]}, "largest_move_of_a_host_atom_Å": 0.77, "the_cell's_moment_μB": 0, "highest_filled_orbital": {"eV": -0.09, "percent_on_the_guest": 7}, "lowest_empty_orbital": {"eV": 2.98, "percent_on_the_guest": 51}}, "+2": {"no_atom_moved_in_this_functional": true, "nearest_atoms_Å": {"O": [1.96, 1.98, 2.0, 2.03, 2.41]}, "largest_move_of_a_host_atom_Å": 0.39, "the_cell's_moment_μB": 0, "highest_filled_orbital": {"eV": 0.69, "percent_on_the_guest": 44}, "lowest_empty_orbital": {"eV": 3.4, "percent_on_the_guest": 50}}, "0": {"nearest_atoms_Å": {"O": [2.02, 2.06, 2.38, 2.39], "Hf": [2.43, 2.5]}, "largest_move_of_a_host_atom_Å": 0.84, "the_cell's_moment_μB": 0, "highest_filled_orbital": {"eV": 1.27, "percent_on_the_guest": 57}, "lowest_empty_orbital": {"eV": 4.45, "percent_on_the_guest": 8}}, "-2": {"nearest_atoms_Å": {"Hf": [2.41, 2.57, 2.94], "Zr": [2.51], "O": [2.53, 2.55, 2.63, 2.7, 2.83, 2.85]}, "largest_move_of_a_host_atom_Å": 2.88, "the_cell's_moment_μB": 0, "highest_filled_orbital": {"eV": 1.28, "percent_on_the_guest": 36}, "lowest_empty_orbital": {"eV": 4.24, "percent_on_the_guest": 16}}, "-3": {"nearest_atoms_Å": {"Hf": [2.4, 2.56, 2.9], "Zr": [2.45], "O": [2.51, 2.57, 2.62, 2.86, 2.9, 2.92]}, "largest_move_of_a_host_atom_Å": 2.88, "the_cell's_moment_μB": 1, "moment_on_the_guest_μB": 0.12, "highest_filled_orbital": {"eV": 3.64, "percent_on_the_guest": 20}, "lowest_empty_orbital": {"eV": 4.13, "percent_on_the_guest": 17}}, "-4": {"nearest_atoms_Å": {"Hf": [2.38, 2.55, 2.92], "Zr": [2.41], "O": [2.48, 2.55, 2.65, 2.97, 2.97]}, "largest_move_of_a_host_atom_Å": 2.88, "the_cell's_moment_μB": 0, "highest_filled_orbital": {"eV": 3.62, "percent_on_the_guest": 20}, "lowest_empty_orbital": {"eV": 4.55, "percent_on_the_guest": 4}}}}, "HSE06": {"moments_and_shares": "Hirshfeld's and Voronoi's, in our DFT code", "by_charge": {"+4": {"nearest_atoms_Å": {"O": [1.96, 1.96, 1.98, 1.99, 1.99, 1.99]}, "largest_move_of_a_host_atom_Å": 0.79, "the_cell's_moment_μB": 0, "highest_filled_orbital": {"eV": -0.09, "percent_on_the_guest": 3}, "lowest_empty_orbital": {"eV": 4.48, "percent_on_the_guest": 40}}, "+2": {"nearest_atoms_Å": {"O": [1.95, 1.97, 1.98, 2.01, 2.42]}, "largest_move_of_a_host_atom_Å": 0.39, "the_cell's_moment_μB": 0, "highest_filled_orbital": {"eV": 0.78, "percent_on_the_guest": 37}, "lowest_empty_orbital": {"eV": 4.86, "percent_on_the_guest": 37}}, "0": {"nearest_atoms_Å": {"O": [2.01, 2.05, 2.37, 2.38], "Hf": [2.43, 2.5]}, "largest_move_of_a_host_atom_Å": 0.81, "the_cell's_moment_μB": 0, "highest_filled_orbital": {"eV": 1.51, "percent_on_the_guest": 46}, "lowest_empty_orbital": {"eV": 5.62, "percent_on_the_guest": 6}}, "-2": {"nearest_atoms_Å": {"Hf": [2.43, 2.57, 2.92], "Zr": [2.51], "O": [2.52, 2.54, 2.62, 2.7, 2.81, 2.83]}, "largest_move_of_a_host_atom_Å": 2.87, "the_cell's_moment_μB": 0, "highest_filled_orbital": {"eV": 1.78, "percent_on_the_guest": 33}, "lowest_empty_orbital": {"eV": 5.26, "percent_on_the_guest": 16}}, "-4": {"nearest_atoms_Å": {"Hf": [2.4, 2.54, 2.92, 2.99], "Zr": [2.43], "O": [2.47, 2.53, 2.65, 2.96, 3.0, 3.0]}, "largest_move_of_a_host_atom_Å": 2.88, "the_cell's_moment_μB": 0, "highest_filled_orbital": {"eV": 4.2, "percent_on_the_guest": 19}, "lowest_empty_orbital": {"eV": 5.7, "percent_on_the_guest": 4}}}}, "DD-RSH-CAM": {"moments_and_shares": "Hirshfeld's and Voronoi's, in our DFT code", "by_charge": {"+4": {"nearest_atoms_Å": {"O": [1.96, 1.96, 1.97, 1.98, 1.99, 1.99]}, "largest_move_of_a_host_atom_Å": 0.76, "the_cell's_moment_μB": 0, "highest_filled_orbital": {"eV": -0.1, "percent_on_the_guest": 1}, "lowest_empty_orbital": {"eV": 5.59, "percent_on_the_guest": 40}}, "+2": {"nearest_atoms_Å": {"O": [1.95, 1.96, 1.98, 2.01, 2.42]}, "largest_move_of_a_host_atom_Å": 0.4, "the_cell's_moment_μB": 0, "highest_filled_orbital": {"eV": 0.81, "percent_on_the_guest": 37}, "lowest_empty_orbital": {"eV": 6.0, "percent_on_the_guest": 34}}, "0": {"nearest_atoms_Å": {"O": [2.01, 2.07, 2.38, 2.41], "Hf": [2.44, 2.51]}, "largest_move_of_a_host_atom_Å": 0.82, "the_cell's_moment_μB": 0, "highest_filled_orbital": {"eV": 1.66, "percent_on_the_guest": 45}, "lowest_empty_orbital": {"eV": 6.59, "percent_on_the_guest": 6}}, "-2": {"nearest_atoms_Å": {"Hf": [2.44, 2.56, 2.94], "Zr": [2.51], "O": [2.52, 2.54, 2.62, 2.7, 2.83, 2.84]}, "largest_move_of_a_host_atom_Å": 2.88, "the_cell's_moment_μB": 0, "highest_filled_orbital": {"eV": 2.15, "percent_on_the_guest": 35}, "lowest_empty_orbital": {"eV": 6.24, "percent_on_the_guest": 15}}, "-4": {"nearest_atoms_Å": {"Zr": [2.41], "Hf": [2.41, 2.55, 2.92, 3.0], "O": [2.48, 2.54, 2.65, 2.96, 2.99]}, "largest_move_of_a_host_atom_Å": 2.87, "the_cell's_moment_μB": 0, "highest_filled_orbital": {"eV": 4.57, "percent_on_the_guest": 19}, "lowest_empty_orbital": {"eV": 6.66, "percent_on_the_guest": 4}}}}}, "structure": {"host": {"relaxed_in": "r²SCAN", "relaxed_by": "our DFT code", "cell": {"a": 5.051, "b": 5.078, "c": 5.266, "beta": 90.03}, "sites": [["Hf", "2a", 0.2324, 0, 0.032], ["Zr", "2a", 0.234, 0.501, 0.4687], ["O", "2a", 0.0368, 0.2497, 0.7328], ["O", "2a", 0.0386, 0.7501, 0.7708], ["O", "2a", 0.428, 0.1385, 0.3663], ["O", "2a", 0.4337, 0.6431, 0.1328]], "starting_structure": "an ordered model of a disordered alloy, made by putting other elements into a structure from the Materials Project or the Crystallography Open Database and relaxing it with the learned potential PET-OMat"}, "defect_in_r²SCAN": {"supercell_vectors_Å": [[-0.005, 0.0, 10.532], [10.099, 0.0, 5.265], [-0.002, 10.155, 5.266]], "the_16_nearest_atoms_from_the_guest_by_charge_Å": {"+4": [["O", -0.97, 1.02, -1.39], ["O", 1.26, 1.51, 0.23], ["O", 1.33, -0.89, 1.21], ["O", 1.16, -0.93, -1.35], ["O", -1.43, -1.41, -0.11], ["O", -1.39, 0.81, 1.22], ["Zr", 0.13, 0.05, 2.68], ["Hf", -2.77, 0.24, -0.65], ["Hf", 2.79, 0.19, -0.6], ["Hf", -0.06, -2.72, -0.99], ["O", 1.49, 1.49, -2.25], ["Hf", 0.25, 2.89, -1.04], ["O", -0.85, -1.66, -2.66], ["Zr", 0.17, 0.18, -3.25], ["O", -0.91, -1.73, 2.7], ["O", 1.25, -3.55, 0.35]], "+2": [["O", 1.35, -0.9, 1.11], ["O", -1.01, 1.1, -1.3], ["O", 1.23, 1.53, 0.41], ["O", -1.38, -1.49, 0.0], ["O", -1.67, 0.9, 1.48], ["Zr", 0.1, 0.21, 2.57], ["Hf", 0.24, -2.5, -0.97], ["Hf", 2.7, 0.15, -0.48], ["O", 1.71, -1.16, -1.83], ["Hf", -2.73, 0.3, -0.42], ["O", 1.47, 1.51, -2.08], ["Hf", 0.23, 2.92, -0.84], ["O", -0.76, -1.61, -2.56], ["Zr", 0.21, 0.22, -3.14], ["O", -0.8, -1.63, 2.82], ["O", 1.23, -3.51, 0.55]], "0": [["O", -0.61, -1.89, 0.4], ["O", -0.3, 1.68, -1.16], ["O", -1.0, 1.52, 1.54], ["O", 2.07, -0.52, 1.08], ["Hf", -2.2, 0.96, -0.35], ["Hf", 0.99, -2.14, -0.82], ["Zr", 0.85, 0.73, 2.4], ["O", -0.04, -1.28, -2.49], ["O", 1.86, 2.02, 0.76], ["O", 2.38, -0.66, -1.71], ["Zr", 0.87, 0.65, -2.92], ["O", -0.11, -1.11, 2.91], ["O", -3.1, -0.5, 0.9], ["Hf", 3.2, 0.67, -0.27], ["O", -2.79, -0.48, -1.68], ["Zr", -1.8, -1.86, 2.06]], "-2": [["Hf", 2.33, -0.37, -0.5], ["Zr", -0.45, -0.46, 2.43], ["O", -1.71, 1.02, -1.57], ["O", 1.11, 0.31, -2.27], ["Hf", -0.82, 2.44, -0.13], ["O", -2.18, 1.06, 0.99], ["O", 1.1, -2.29, -0.91], ["O", -1.69, -1.56, -1.66], ["O", -2.15, -1.57, 1.0], ["Hf", -0.71, -2.85, -0.07], ["Hf", -3.04, -0.29, -0.45], ["O", 0.07, -2.55, 1.8], ["Zr", -0.7, -0.31, -3.1], ["O", 1.57, -0.81, 2.68], ["O", 0.94, 2.94, -1.03], ["O", 2.97, 0.99, 1.07]], "-3": [["Hf", 2.3, -0.42, -0.54], ["Zr", -0.4, -0.54, 2.36], ["O", -1.65, 0.99, -1.62], ["Hf", -0.75, 2.44, -0.19], ["O", -2.17, 1.03, 0.93], ["O", 1.15, 0.26, -2.34], ["O", 1.19, -2.4, -0.98], ["O", -2.19, -1.63, 0.98], ["Hf", -0.65, -2.83, -0.12], ["O", -1.7, -1.62, -1.74], ["Hf", -2.98, -0.34, -0.49], ["O", 0.09, -2.64, 1.78], ["O", 1.61, -0.86, 2.62], ["Zr", -0.66, -0.36, -3.13], ["O", 0.98, 2.96, -1.11], ["O", 3.04, 0.93, 1.03]], "-4": [["Hf", 2.27, -0.49, -0.53], ["Zr", -0.4, -0.62, 2.3], ["O", -1.63, 0.93, -1.61], ["Hf", -0.72, 2.43, -0.2], ["O", -2.17, 0.96, 0.93], ["O", 1.17, 0.19, -2.37], ["Hf", -0.63, -2.85, -0.14], ["O", 1.23, -2.51, -0.99], ["O", -2.22, -1.71, 0.98], ["O", -1.74, -1.7, -1.76], ["Hf", -2.95, -0.4, -0.49], ["Zr", -0.65, -0.43, -3.1], ["O", 1.6, -0.93, 2.61], ["O", 0.08, -2.73, 1.77], ["O", 0.96, 2.96, -1.15], ["O", 0.29, 3.01, 1.5]]}}}, "notes": {"on all the methods": ["Charges from +4 to −4 were calculated, in a supercell of 96 atoms whose images lie 10.5 Å apart. There, at one mean-value k-point, away from Γ, VASP relaxed 291 defect structures with PBEsol, and then, with r²SCAN, the best at each charge that the defect held. A relaxation stops, often at its first step in the second functional, once it is predicted to gain under 4 meV more in the first or 8 meV in the second (16 after its first step), and that gain is counted. One that runs out of steps may have up to 50 meV left. The size correction (after Kumagai and Oba) uses a static permittivity of 20 to 26 by axis. Of the structures in PBEsol, 192 began from random places, at charges of +4, +3, +2, +1, 0, −2, −3 and −4, and two of these came to no usable end. An earlier best structure at each such charge was also relaxed further in PBEsol, towards a tolerance of 0.2 meV. Where PBEsol left other forms near the best there, the lowest few were relaxed in r²SCAN too. Last, 16 in PBEsol began from the best structure of a nearby charge. That stage found no clearly lower state that is counted. Since the first supercell's size can decide between close structures, one more of them, at a charge of +4, was relaxed in r²SCAN in a larger one too. No clearly lower state came of that.", "No charge more positive than +4 was calculated, though it may reach one, so a level may be missing, and the formation energy too high.", "Only its likeliest places and some random ones were calculated, so a lower one may have been missed.", "A guest that takes a host atom's site, and leaves that atom between the others, can count as this defect too, but the search often misses such forms. The values aren't compared with those of the two as separate defects, which may cost less.", "Only the nearest neighbours are listed, so longer bonds may be left out.", "Every value leaves out spin–orbit coupling, which in r²SCAN narrows the host's gap by 0.03 eV (1%). It is strong in the 5d shell of Pt, so any level or spin that involves that shell is less sure.", "The host was relaxed with its symmetry kept. On a coarser k-mesh that both codes took, VASP's gap with the supercell's PAW files differs from our DFT code's in HSE06 by −0.027 eV (−0.5%), and in DD-RSH-CAM by −0.045 eV (−0.7%). The conduction-band bottom is set by our DFT code's gap, so depths below it from VASP's cells would change by as much against VASP's own.", "DD-RSH-CAM's share of exact exchange comes from the electronic permittivity in r²SCAN, and wasn't made self-consistent. Fitted to the screening in the random-phase approximation on r²SCAN's bands, its inverse range is 1.51 Å⁻¹.", "The search can still miss a lower structure. In 91 settled defects of a random sample, twelve further random starting structures at each charge that they held lowered the least energy at some Fermi level by over 0.1 eV in 11, in r²SCAN's first supercell. The median of those falls was 0.4 eV (17% of the gap), and the largest 1.9 eV. Counting unstable charges too, 27 of 424 states fell by over 0.1 eV. This record's search had one more round than was tested there, and how often that still misses a structure wasn't measured.", "To scale any error here, 0.1 eV is 1.8% of this crystal's gap in HSE06. The tests and other runs of ours that the methods' notes cite mostly used earlier builds of the programs."], "on r²SCAN": ["Aligned by the mean electrostatic potential, HSE06's valence-band top lies 0.73 eV below r²SCAN's, and its conduction-band bottom 0.41 eV above r²SCAN's, whose gap is 4.57 eV with the supercell's settings. Unless it is said below, a deep level stays put while those edges move, so its depth changes by that edge's shift.", "With r²SCAN, VASP also relaxed the states that are stable or nearly so in a larger supercell, of 192 atoms whose images lie 14.3 Å apart, and corrected them likewise. That changed their energies by +0.56 eV at +4, +0.11 eV at +3, −0.01 eV at +2, −0.06 eV at +1, −0.06 eV at 0, −0.13 eV at −1, −0.12 eV at −2, −0.13 eV at −3 and −0.23 eV at −4. The results include those changes, while the structures and the relaxation that follows a capture are the first cell's. Any other charge takes the change of the nearest one that was repeated. Counting from the valence-band top, the first cell alone gave (+4/+2) at 1.90 eV; (+2/0) at 2.93 eV; (0/−2) at 3.70 eV; (−2/−3) at 5.00 eV; (−3/−4) at 5.11 eV. A still larger cell might move (+4/+2) by up to as much again, either way.", "The level (+4/+2) takes more than one electron at once (negative U), and there the charge +3 lies 0.22 eV higher. The level (+2/0) takes more than one electron at once (negative U), and there the charge +1 lies 0.27 eV higher. The level (0/−2) takes more than one electron at once (negative U), and there the charge −1 lies 0.63 eV higher.", "At a charge of +4, it has 6 O at 1.98 to 2.02 Å, and 4 O atoms have moved 0.6 to 0.8 Å off their sites. At a charge of +2, it has 4 O at 1.96 to 2.03 Å. At a charge of 0, it has 4 O at 2.02 to 2.39 Å and 1 Hf at 2.43 Å, and one O atom has moved 0.8 Å away from it. At a charge of −2, it has 3 Hf at 2.41 to 2.94 Å, 1 Zr at 2.51 Å and 6 O at 2.53 to 2.85 Å, and one O atom has moved 2.9 Å away from it. At a charge of −3, with one unpaired electron and 61% of the atoms' spin on two Hf, one Pt and one Zr, it has 3 Hf at 2.40 to 2.90 Å, 1 Zr at 2.45 Å and 6 O at 2.51 to 2.92 Å, and one O atom has moved 2.9 Å away from it.", "At a charge of +1 the defect can capture an electron from the conduction-band bottom, which frees 3.07 eV. The atoms then move, by 12.4 amu^½ Å in mass-weighted distance, and give 1.61 eV to phonons, so the emission peaks at 1.46 eV. Of that relaxation, 0.29 eV is the correction for the cell's size, mostly for the ions' polarisation beyond it. The motion and its forces are only those within the cell. By the forces that set off that motion, the phonons' mean energy is 48 meV. That makes the band 0.65 eV wide at half its height in the cold, and 0.77 eV at 300 K. The two states' parabolas cross 0.33 eV up, which is the classical barrier to capture without light. Any error in HSE06's gap passes into these energies. This capture is at the level (+1/0), 2.64 eV above the valence-band top and 3.07 eV below the conduction-band bottom. That isn't among the levels above, since the state at a charge of +1 misses being stable by 0.27 eV where it comes nearest. In that state, with one unpaired electron and 56% of the atoms' spin on one Pt, it has 5 O at 2.00 to 2.42 Å. Stiff modes rule the phonons' mean energy, and far softer ones the atoms' motion, so that Huang–Rhys factor can't be trusted. This isn't the light of a transition within Pt's own d or f shells, which wasn't calculated. The electron is taken from its band's edge, though by this method it first traps itself in this crystal, by 0.38 eV, which would lower the zero-phonon line by as much. In our tests of an earlier version of this method in GaN, emission peaks were 0.15 to 0.9 eV too low, or 4 to 26% of its gap.", "At a charge of +4 at least one starting structure didn't settle, or moved atoms too far out for this cell, and is left out. Where Pt has a partly filled d or f shell, its levels are less sure, since r²SCAN misplaces such a shell.", "With the Fermi level less than 0.66 eV above the valence-band top its energy is below zero, so it would form until it had pushed the Fermi level back.", "The size correction reaches 1.8 eV in the first supercell, so the energy at a charge of +4 is less sure. The charge −3 is stable by only 0.01 eV, which is within this method's error, so it may not be stable at all. Its structure at a charge of −4 isn't described here, and may differ by bonds that are broken or made. HSE06 often makes so wide a gap too narrow, by a few tenths of an eV or, in the widest, by over 2 eV, so levels may lie further from one edge or both than is given, and one just inside the true gap may be missed. The edges' error also passes into the formation energies of charged states, and of those with a shallow or localised carrier.", "The chemical potentials rest on energies at 0 K in r²SCAN, by our DFT code, of the elements, the host and any competing phases, each relaxed within its symmetry and searched for lower magnetic states in small cells. Those phases were picked from lists of known and predicted crystals by earlier calculations and learned potentials' estimates, so one may have been missed. Unmeasured cells that seem to be only the host with a little of the guest weren't counted.", "At a charge of −2, −3 and −4 it has in effect taken one O's site in the first supercell, so the atom without a site is the host's."], "on HSE06": ["Our DFT code then relaxed the perfect cell and nine of the defect's structures in HSE06, on the same lattice. The perfect cell's atoms moved by up to 0.02 Å, which gained 0.13 eV, and the defect's structures were given the same moves beforehand. The valence-band top and the gap of 5.74 eV are HSE06's by our DFT code for the crystal's own cell, whose atoms were relaxed likewise, but on a k-mesh and with its symmetry kept. That widened the gap by 0.03 eV.", "At each structure's end our DFT code searched for a lower electronic state, with the net spin free. The atoms were held in that search, so it can miss a state that is lower only once they have moved. For the states that count it found none more than 0.03 eV lower.", "With r²SCAN, VASP also relaxed the states that are stable or nearly so in a larger supercell, of 192 atoms whose images lie 14.3 Å apart, and corrected them likewise. That changed their energies by +0.56 eV at +4, +0.11 eV at +3, −0.01 eV at +2, −0.06 eV at +1, −0.06 eV at 0, −0.13 eV at −1, −0.12 eV at −2, −0.13 eV at −3 and −0.23 eV at −4. HSE06 wasn't run in that cell, and its energies at those charges are given the same changes. A still larger cell might move a level by up to as much again, either way. Any other charge takes the change of the nearest one that was repeated.", "As the Fermi level rises through the gap, the defect's charge goes from +4 to +2, then 0, then −2, then −4. (+4/+2) lies 1.70 eV above the valence-band top and 4.04 eV below the conduction-band bottom. It takes more than one electron at once (negative U), and there the charge +3 lies 0.35 eV higher. (+2/0) lies 3.11 eV above the valence-band top and 2.63 eV below the conduction-band bottom. It takes more than one electron at once (negative U), and there the charge +1 lies 0.22 eV higher. (0/−2) lies 3.83 eV above the valence-band top and 1.90 eV below the conduction-band bottom. It takes more than one electron at once (negative U), and there the charge −1 lies 0.62 eV higher. (−2/−4) lies 5.05 eV above the valence-band top and 0.68 eV below the conduction-band bottom. It takes more than one electron at once, but there the charge −3 lies 0.01 eV higher, so near that a negative U isn't shown.", "Counting from the valence-band top, the study from r²SCAN's energies, in HSE06's gap of 5.71 eV on r²SCAN's structure, has (+4/+2) at 1.61 eV; (+2/0) at 2.90 eV; (0/−2) at 3.67 eV; (−2/−3) at 4.99 eV; (−3/−4) at 5.01 eV.", "At a charge of +4, it has 6 O at 1.96 to 1.99 Å, and 4 O atoms have moved 0.6 to 0.8 Å off their sites. At a charge of +2, it has 4 O at 1.95 to 2.01 Å. At a charge of 0, it has 4 O at 2.01 to 2.38 Å and 1 Hf at 2.43 Å, and one O atom has moved 0.8 Å away from it. At a charge of −2, it has 3 Hf at 2.43 to 2.92 Å, 1 Zr at 2.51 Å and 6 O at 2.52 to 2.83 Å, and one O atom has moved 2.9 Å away from it. At a charge of −4, it has 3 Hf at 2.40 to 2.92 Å, 1 Zr at 2.43 Å and 3 O at 2.47 to 2.65 Å, and one O atom has moved 2.9 Å away from it.", "The defect's own relaxation in HSE06 gained 0.07 eV at +4, 0.05 eV at +3, 0.03 eV at +2, 0.01 eV at +1, 0.03 eV at 0, 0.02 eV at −1, 0.04 eV at −2, 0.04 eV at −3 and 0.04 eV at −4.", "The following capture's numbers are only for information, and aren't settled, since one of its two states isn't counted as stable. At a charge of 0 the defect can capture a hole from the valence-band top, which frees 2.88 eV. The atoms then move, by 12.2 amu^½ Å in mass-weighted distance, and give 1.57 eV to phonons, so the emission peaks at 1.31 eV. Of that relaxation, 0.30 eV is the correction for the cell's size, mostly for the ions' polarisation beyond it. The motion and its forces are only those within the cell. Any error in HSE06's gap passes into these energies. So this capture's relaxation probably includes a step from one well to another, which one pair of parabolas doesn't describe, and no phonon energy, Huang–Rhys factor, barrier or width is given. This capture is at the level (+1/0), 2.88 eV above the valence-band top and 2.85 eV below the conduction-band bottom. That isn't among the levels above, since the state at a charge of +1 misses being stable by 0.22 eV where it comes nearest. In that state, with one unpaired electron and 55% of the atoms' spin on one Pt, it has 5 O at 1.99 to 2.42 Å.", "At a charge of +4 at least one starting structure didn't settle, or moved atoms too far out for this cell, and is left out. Where Pt has a partly filled d or f shell, its levels are less sure, since its starting structures and spins come from semilocal functionals, and a hybrid too can misplace such a shell.", "HSE06 often makes so wide a gap too narrow, by a few tenths of an eV or, in the widest, by over 2 eV, so levels may lie further from one edge or both than is given, and one just inside the true gap may be missed.", "At a charge of −2 and −4 it has in effect taken one O's site in the first supercell, so the atom without a site is the host's."], "on DD-RSH-CAM": ["Our DFT code then relaxed the perfect cell and nine of the defect's structures in DD-RSH-CAM, on the same lattice. The perfect cell's atoms moved by up to 0.06 Å, which gained 0.25 eV, and the defect's structures were given the same moves beforehand. The valence-band top and the gap of 6.72 eV are DD-RSH-CAM's by our DFT code for the crystal's own cell, whose atoms were relaxed likewise, but on a k-mesh and with its symmetry kept. That widened the gap by 0.06 eV. DD-RSH-CAM's share of exact exchange falls from 100% at short range to 20% at long range, which is the inverse of the crystal's electronic permittivity, and is half way between at 0.3 Å. Where a band edge is made of d levels whose shell isn't full, DD-RSH-CAM's gap can be far too wide: by 1 to 3 eV in the monoxides from MnO to NiO (Liu et al., 2020, J. Phys.: Condens. Matter 32, 015502). In our tests it is 0.7 eV too wide in TiO₂, whose shell is empty, and in LiCoO₂, whose cobalt has no moment, it is 6.5 eV where HSE06 gives 4.2.", "At each structure's end our DFT code searched for a lower electronic state, with the net spin free. The atoms were held in that search, so it can miss a state that is lower only once they have moved. For the states that count it found none more than 0.03 eV lower.", "With r²SCAN, VASP also relaxed the states that are stable or nearly so in a larger supercell, of 192 atoms whose images lie 14.3 Å apart, and corrected them likewise. That changed their energies by +0.56 eV at +4, +0.11 eV at +3, −0.01 eV at +2, −0.06 eV at +1, −0.06 eV at 0, −0.13 eV at −1, −0.12 eV at −2, −0.13 eV at −3 and −0.23 eV at −4. DD-RSH-CAM wasn't run in that cell, and its energies at those charges are given the same changes. A still larger cell might move a level by up to as much again, either way. Any other charge takes the change of the nearest one that was repeated.", "As the Fermi level rises through the gap, the defect's charge goes from +4 to +2, then 0, then −2, then −4. (+4/+2) lies 2.34 eV above the valence-band top and 4.38 eV below the conduction-band bottom. It takes more than one electron at once (negative U), and there the charge +3 lies 0.32 eV higher. (+2/0) lies 3.81 eV above the valence-band top and 2.91 eV below the conduction-band bottom. It takes more than one electron at once (negative U), and there the charge +1 lies 0.16 eV higher. (0/−2) lies 4.51 eV above the valence-band top and 2.21 eV below the conduction-band bottom. It takes more than one electron at once (negative U), and there the charge −1 lies 0.60 eV higher. (−2/−4) lies 5.73 eV above the valence-band top and 0.99 eV below the conduction-band bottom. It takes more than one electron at once, but there the charge −3 lies 0.01 eV higher, so near that a negative U isn't shown.", "Counting from the valence-band top, the study from r²SCAN's energies, in HSE06's gap of 5.7 eV, has (+4/+2) at 1.61 eV; (+2/0) at 2.90 eV; (0/−2) at 3.67 eV; (−2/−3) at 4.99 eV; (−3/−4) at 5.01 eV. That puts (+4/+2) 4.10 eV, (+2/0) 2.80 eV, (0/−2) 2.04 eV, (−2/−3) 0.71 eV and (−3/−4) 0.69 eV below HSE06's conduction-band bottom.", "At a charge of +4, it has 6 O at 1.96 to 1.99 Å, and 4 O atoms have moved 0.6 to 0.8 Å off their sites. At a charge of +2, it has 4 O at 1.95 to 2.01 Å. At a charge of 0, it has 4 O at 2.01 to 2.41 Å and 1 Hf at 2.44 Å, and one O atom has moved 0.8 Å away from it. At a charge of −2, it has 3 Hf at 2.44 to 2.94 Å, 1 Zr at 2.51 Å and 6 O at 2.52 to 2.84 Å, and one O atom has moved 2.9 Å away from it. At a charge of −4, it has 3 Hf at 2.41 to 2.92 Å, 1 Zr at 2.41 Å and 3 O at 2.48 to 2.65 Å, and one O atom has moved 2.9 Å away from it.", "The defect's own relaxation in DD-RSH-CAM gained 0.19 eV at +4, 0.14 eV at +3, 0.11 eV at +2, 0.05 eV at +1, 0.05 eV at 0, 0.06 eV at −1, 0.12 eV at −2, 0.13 eV at −3 and 0.15 eV at −4.", "The following capture's numbers are only for information, and aren't settled, since one of its two states isn't counted as stable. At a charge of 0 the defect can capture a hole from the valence-band top, which frees 3.65 eV. The atoms then move, by 12.4 amu^½ Å in mass-weighted distance, and give 1.78 eV to phonons, so the emission peaks at 1.87 eV. Of that relaxation, 0.31 eV is the correction for the cell's size, mostly for the ions' polarisation beyond it. The motion and its forces are only those within the cell. Any error in DD-RSH-CAM's gap passes into these energies. So this capture's relaxation probably includes a step from one well to another, which one pair of parabolas doesn't describe, and no phonon energy, Huang–Rhys factor, barrier or width is given. This capture is at the level (+1/0), 3.65 eV above the valence-band top and 3.07 eV below the conduction-band bottom. That isn't among the levels above, since the state at a charge of +1 misses being stable by 0.16 eV where it comes nearest. In that state, with one unpaired electron and 56% of the atoms' spin on one Pt, it has 5 O at 2.01 to 2.43 Å.", "At a charge of +4 at least one starting structure didn't settle, or moved atoms too far out for this cell, and is left out. Where Pt has a partly filled d or f shell, its levels are less sure, since its starting structures and spins come from semilocal functionals, and a hybrid too can misplace such a shell.", "At a charge of −4 it has in effect taken one O's site in the first supercell, so the atom without a site is the host's.", "At a charge of −2 it has pushed one O so far that it may have taken that atom's site, and left that atom as the interstitial. The two may then cost less apart."]}, "run_times": ["HSE06 single point, with a search for lower states, in our DFT code, 2 runs (96 to 97 atoms): 774 to 1,929 s each on 8 vCPUs (AMD EPYC, Intel Xeon).", "HSE06 relaxation, with a search for lower states, in our DFT code, 10 runs (96 to 97 atoms): 505 to 5,035 s each on 8 vCPUs (AMD EPYC, Intel Xeon).", "HSE06 band edges of the host in our DFT code (12 atoms): 17 s on 16 vCPUs (AMD EPYC).", "HSE06 relaxation of the host's own cell in our DFT code (12 atoms): 60 s on 8 vCPUs (Intel Xeon).", "HSE06 band edges of the host in our DFT code (12 atoms): 54 s on 8 vCPUs (Intel Xeon).", "DD-RSH-CAM single point, with a search for lower states, in our DFT code, 2 runs (96 to 97 atoms): 1,252 to 3,418 s each on 8 vCPUs (AMD EPYC, Intel Xeon).", "DD-RSH-CAM relaxation, with a search for lower states, in our DFT code, 10 runs (96 to 97 atoms): 1,147 to 8,315 s each on 8 vCPUs (AMD EPYC, Intel Xeon).", "DD-RSH-CAM band edges of the host in our DFT code (12 atoms): 31 s on 16 vCPUs (AMD EPYC).", "DD-RSH-CAM relaxation of the host's own cell in our DFT code (12 atoms): 119 s on 8 vCPUs (AMD EPYC).", "DD-RSH-CAM band edges of the host in our DFT code (12 atoms): 67 s on 8 vCPUs (AMD EPYC).", "HSE06 single point of a reference in our DFT code (1 atoms): 17 s on 8 vCPUs (AMD EPYC).", "r²SCAN single point, with a search for lower states, in our DFT code, 7 runs (96 to 97 atoms): 82 to 712 s each on 8 vCPUs (AMD EPYC, Intel Xeon).", "r²SCAN single point of a reference in our DFT code (1 atoms): 3 s on 8 vCPUs (AMD EPYC).", "G₀W₀ of the host in our DFT code (12 atoms): 37 s on 16 vCPUs (Intel Xeon).", "G₀W₀ of a doped supercell in our DFT code, 5 runs (97 atoms): 107 to 428 s each on 16 vCPUs (AMD EPYC, Intel Xeon)."]}